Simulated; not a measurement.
{"formula": "NaAlOS", "space_group": "Pmc2_1", "property": "band gap", "method": {"name": "HSE06, without phonons or spin–orbit coupling, but for the values that name the coupling", "program": "dft", "known_error": "In our tests on crystals other than halides to which it gave 4 to 6 eV, HSE06 missed 14 measured band gaps by 0.4 eV on average, nearly always too narrow, and 28 edges of absorption by as much, either way."}, "notes": ["HSE06's band edges were sought on its k-mesh, at points where the ground state's bands lie at or near their edges, and where its own levels pointed to a narrower gap. So a place that symmetry doesn't fix is usually taken from those bands, and is only rough.", "Coordinates of k are in the reciprocal axes of the conventional cell."], "structure": {"cell": {"a": 3.635, "b": 7.071, "c": 5.508}, "sites": [["Na", "2a", 0, 0.2035, 0], ["Al", "2b", 0.5, 0.3845, 0.416], ["O", "2b", 0.5, 0.4138, 0.0988], ["S", "2a", 0, 0.2026, 0.5061]], "relaxed_in": "r²SCAN", "starting_structure": "a calculated one from the Open Quantum Materials Database"}, "values": {"band_gap_eV": 4.72, "gap_type": "indirect", "valence_top_at": "near k = (0.5, 0, 0.43)", "conduction_bottom_at": "Γ", "least_direct_gap_eV": 5.14, "least_direct_gap_at": "Γ", "band_gap_with_spin_orbit_eV": 4.72}, "ground_state": {"method": "r²SCAN", "program": "dft", "energy_above_hull_meV_per_atom": 60, "band_gap_eV": 4.09, "magnetic_order": "none"}, "notes_on_the_results": {"notes": ["Spin–orbit coupling doesn't change the gap in r²SCAN on this structure, and so is taken not to change HSE06's."]}, "run_times": {"this_property": ["HSE06 single point with band energies (8 atoms, 54 k-points, bands at 7 k-points): 14 s on 16 vCPUs (Intel Xeon).", "r²SCAN+SOC single point with band energies (8 atoms, 72 k-points, with a search for the band edges over many further k-points): 17 s on 16 vCPUs (Intel Xeon).", "Together these used 8.3 vCPU-minutes.", "Of these, the runs added for a study of the band edges with spin–orbit coupling (methods run: r²SCAN+SOC) used 4.5 vCPU-minutes.", "A calculation may also rest on runs that weren't added for it."]}}